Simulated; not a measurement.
{"formula": "Rb2Au2SeS", "space_group": "Amm2", "property": "spin–orbit splittings at the band edges", "method": {"name": "r²SCAN with spin–orbit coupling", "program": "dft", "known_error": "In our tests on 11 semiconductors with no atom heavier than tellurium, r²SCAN's split-off energies were typically 5% under the measured ones (in Carrier and Wei, arXiv:cond-mat/0403409), while its gaps are usually too narrow, and its spin splittings have had only one test against measurement (Sakano et al., arXiv:1205.3005)."}, "notes": ["The bands, and so the gap, were made self-consistent with spin–orbit coupling, with no atom moved.", "Coordinates of k are in the reciprocal axes of the conventional cell.", "The remaining notes are on the crystal's structure and ground state.", "The gap in r²SCAN+rVV10 is typically 20 to 30% too narrow, by our tests.", "With spin–orbit coupling a gap in r²SCAN+rVV10 is usually too narrow, so it needn't be nearer the real one than the gap without."], "values": {"r²SCAN_gap_without_the_coupling_eV": 2.24, "r²SCAN_gap_with_the_coupling_eV": 2.12, "valence_top_at": "zone-boundary point k = (0, 0, 1)", "conduction_bottom_at": "near k = (0, 0.01, 0.13)", "valence_spin_splitting_meV": 0, "valence_spin_splitting_coefficient_α_eV_Å": "under 0.05", "conduction_spin_splitting_meV": 1}, "structure": {"cell": {"a": 6.601, "b": 6.64, "c": 8.231}, "sites": [["Rb", "2a", 0, 0, 0], ["Rb", "2b", 0.5, 0, 0.2557], ["Au", "4c", 0.2567, 0, 0.6341], ["Se", "2a", 0, 0, 0.4219], ["S", "2b", 0.5, 0, 0.8374]], "relaxed_in": "r²SCAN+rVV10", "starting_structure": "a calculated one from the Open Quantum Materials Database"}, "ground_state": {"method": "r²SCAN+rVV10", "program": "dft", "energy_above_hull_meV_per_atom": 2, "magnetic_order": "none"}, "notes_on_the_results": {"notes": ["Without the coupling, neither edge is a threefold level that lies clear of the other bands, so no split-off energy is given.", "Spins at the valence edge: the band's two branches lie within 1 meV of each other. Near the zone-boundary point k = (0, 0, 1) they have no splitting that is linear in k, or one with a coefficient under 0.05 eV Å. The fit gives about 0.017, which is too small to be resolved here.", "Spins at the conduction edge: the band's two branches lie within 1 meV of each other. The edge lies 0.096 Å⁻¹ from Γ, where time reversal makes them meet, and 23 meV lower than the band there. That is more than the splitting, so the edge has been moved by something else, and no linear coefficient describes it."]}, "run_times": {"this_property": ["r²SCAN single point, 2 runs (6 atoms): 5 s (60 k-points) and 9 s (192 k-points) on 4 vCPUs.", "r²SCAN single point with band energies, 5 runs (6 atoms, 60 k-points): from 5 s (bands at 10 k-points) to 25 s (bands at 76 k-points) on 4 vCPUs, summing to 51 s.", "r²SCAN+SOC single point with band energies (6 atoms, 60 k-points, with a search for the band edges over many further k-points): 22 s on 16 vCPUs (Intel Xeon).", "Together these used 10 vCPU-minutes."]}}